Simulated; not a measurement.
{"material": "amorphous Si₀.₉Ca₀.₁O₁.₉ on 4H-SiC", "family": "amorphous insulators on GaN and silicon carbide", "design": {"channel": "4H-SiC", "host": "Si", "guest": "Ca", "share": 0.1, "nitrogen": 0}, "what": "one periodic stack of amorphous Si₀.₉Ca₀.₁O₁.₉ and 4H-SiC(0001), with two interfaces", "formula": "Ca4C120H24O84Si154", "method": "Quenched from the melt with the learned potential PET-MAD, and partly relaxed in r²SCAN with the channel's inner planes held. The barriers use this stack's line-up, HSE06 edges for the channel, and dielectric-dependent PBE0 edges for the vibrating glass. The channel is two mirrored halves, whose backs are capped with hydrogen and face each other across a gap.", "check_against_measurements": {"summary": "Barriers for holes were compared with 18 photoemission values from three groups, mostly of simple oxides on GaN. A change of insulator within one group's values was 0.63 eV off, against 1.03 eV for predicting no change, but among the metal oxides alone it was hardly better than predicting no change. Barriers for electrons failed the same check (1.6 eV off, no better than no change), and oxynitrides, the interface's own dipole and the other properties are unchecked.", "properties": {"barrier for holes": {"bar": "missed, with an error in a change of 0.63 eV, where 0.5 was allowed and predicting no change gives 1.03", "least_change_taken_as_resolved": "0.65 eV"}}, "failed": {"barrier for electrons": "an error in a change of 1.63 eV, against a bar of 0.50 and 1.60 for predicting no change"}}, "known_limit": "Against 12 measured cases on GaN and SiC, ten of this method's conduction edges were within about 0.8 eV, as often high as low. MgO's was about 3 eV too low, and that of an oxide of Al and Ti 1.5 eV too high. So a change in the barrier for electrons between insulators was no better than predicting none.", "caveats": ["By our own rule, a cell is partly crystallised if its cations' strongest Bragg peak is over half a perfect crystal's. Glassy ones have 0.15 to 0.4 of it, and some lie between.", "The hybrid's gaps of these glasses can miss those of real films by about 2 eV either way. Silica's is 9.9 eV against a measured 8.9 (Afanas'ev and Stesmans, 2000), and MgO's barriers on GaN are 2.3 eV for holes and 0.1 for electrons, against a measured 1.2 and 2.8 (Supardan and colleagues, 2019)."], "against_photoemission": "This very pair wasn't compared. In the check's SiO₂ on 4H-SiC, the insulator's conduction edge over the channel's valence edge is 0.13 eV above one group's measured value, and the barrier for holes is 0.88 eV above one group's measured value. This design may miss by another amount.", "quench_ps": 13.8, "partly_crystallised": false, "strongest_bragg_peak_of_the_cations": 0.228, "barriers_ev": {"electrons": 3.682, "holes": 1.842}, "r2scan_gap_at_one_k_point_ev": 1.732, "largest_force_left_ev_angstrom": 0.075, "structure_from_learned_potential": {"lattice_angstrom": [[9.228, 5.328, 0.0], [-9.228, 5.328, 0.0], [0.0, 0.0, 46.417]], "sites_fractional": [["Si", 0.0014, 0.5019, 0.5892], ["Si", 0.1661, 0.8349, 0.5895], ["Si", 0.9977, 0.9999, 0.5879], ["Si", 0.1712, 0.3388, 0.5904], ["Si", 0.336, 0.669, 0.5895], ["Si", 0.3268, 0.1622, 0.5919], ["Si", 0.5007, 0.5038, 0.5905], ["Si", 0.674, 0.8415, 0.5913], ["Si", 0.5036, 0.0063, 0.5917], ["Si", 0.6737, 0.3368, 0.5906], ["Si", 0.8341, 0.6656, 0.5886], ["Si", 0.8384, 0.1638, 0.5903], ["C", 0.169, 0.6694, 0.5771], ["C", 0.3352, 0.0019, 0.5773], ["C", 0.1667, 0.1692, 0.577], ["C", 0.3362, 0.5027, 0.5757], ["C", 0.5037, 0.8383, 0.5784], ["C", 0.4995, 0.3323, 0.5798], ["C", 0.6675, 0.6698, 0.5777], ["C", 0.8346, 0.9999, 0.575], ["C", 0.6709, 0.1688, 0.5777], ["C", 0.8351, 0.5008, 0.575], ["C", 0.9999, 0.8336, 0.5757], ["C", 0.0029, 0.335, 0.5774], ["Si", 0.167, 0.6672, 0.536], ["Si", 0.334, 0.0006, 0.5363], ["Si", 0.1669, 0.1675, 0.5361], ["Si", 0.3338, 0.5003, 0.5356], ["Si", 0.5009, 0.8346, 0.5367], ["Si", 0.4994, 0.3327, 0.537], ["Si", 0.6665, 0.6674, 0.5363], ["Si", 0.8332, 0.9997, 0.5353], ["Si", 0.6674, 0.167, 0.5365], ["Si", 0.8335, 0.4998, 0.5353], ["Si", 0.9998, 0.8331, 0.5355], ["Si", 0.0004, 0.3334, 0.5363], ["C", 0.1667, 0.5, 0.5227], ["C", 0.3333, 0.8333, 0.5227], ["C", 0.1667, 1.0, 0.5227], ["C", 0.3333, 0.3333, 0.5227], ["C", 0.5, 0.6667, 0.5227], ["C", 0.5, 0.1667, 0.5227], ["C", 0.6667, 0.5, 0.5227], ["C", 0.8333, 0.8333, 0.5227], ["C", 0.6667, 1.0, 0.5227], ["C", 0.8333, 0.3333, 0.5227], ["C", 0.0, 0.6667, 0.5227], ["C", 0.0, 0.1667, 0.5227], ["Si", 0.1667, 0.5, 0.4819], ["Si", 0.3333, 0.8333, 0.4819], ["Si", 0.1667, 1.0, 0.4819], ["Si", 0.3333, 0.3333, 0.4819], ["Si", 0.5, 0.6667, 0.4819], ["Si", 0.5, 0.1667, 0.4819], ["Si", 0.6667, 0.5, 0.4819], ["Si", 0.8333, 0.8333, 0.4819], ["Si", 0.6667, 1.0, 0.4819], ["Si", 0.8333, 0.3333, 0.4819], ["Si", 0.0, 0.6667, 0.4819], ["Si", 0.0, 0.1667, 0.4819], ["C", 0.1667, 0.6667, 0.4683], ["C", 0.3333, 0.0, 0.4683], ["C", 0.1667, 0.1667, 0.4683], ["C", 0.3333, 0.5, 0.4683], ["C", 0.5, 0.8333, 0.4683], ["C", 0.5, 0.3333, 0.4683], ["C", 0.6667, 0.6667, 0.4683], ["C", 0.8333, 0.0, 0.4683], ["C", 0.6667, 0.1667, 0.4683], ["C", 0.8333, 0.5, 0.4683], ["C", 0.0, 0.8333, 0.4683], ["C", 0.0, 0.3333, 0.4683], ["Si", 0.1667, 0.6667, 0.4276], ["Si", 0.3333, 0.0, 0.4276], ["Si", 0.1667, 0.1667, 0.4276], ["Si", 0.3333, 0.5, 0.4276], ["Si", 0.5, 0.8333, 0.4276], ["Si", 0.5, 0.3333, 0.4276], ["Si", 0.6667, 0.6667, 0.4276], ["Si", 0.8333, 0.0, 0.4276], ["Si", 0.6667, 0.1667, 0.4276], ["Si", 0.8333, 0.5, 0.4276], ["Si", 0.0, 0.8333, 0.4276], ["Si", 0.0, 0.3333, 0.4276], ["C", 1.0, 0.5, 0.4142], ["C", 0.1667, 0.8333, 0.4142], ["C", 0.0, 0.0, 0.4142], ["C", 0.1667, 0.3333, 0.4142], ["C", 0.3333, 0.6667, 0.4142], ["C", 0.3333, 0.1667, 0.4142], ["C", 0.5, 0.5, 0.4142], ["C", 0.6667, 0.8333, 0.4142], ["C", 0.5, 1.0, 0.4142], ["C", 0.6667, 0.3333, 0.4142], ["C", 0.8333, 0.6667, 0.4142], ["C", 0.8333, 0.1667, 0.4142], ["Si", 1.0, 0.5, 0.3734], ["Si", 0.1667, 0.8333, 0.3734], ["Si", 0.0, 0.0, 0.3734], ["Si", 0.1667, 0.3333, 0.3734], ["Si", 0.3333, 0.6667, 0.3734], ["Si", 0.3333, 0.1667, 0.3734], ["Si", 0.5, 0.5, 0.3734], ["Si", 0.6667, 0.8333, 0.3734], ["Si", 0.5, 1.0, 0.3734], ["Si", 0.6667, 0.3333, 0.3734], ["Si", 0.8333, 0.6667, 0.3734], ["Si", 0.8333, 0.1667, 0.3734], ["C", 0.1667, 0.6667, 0.3598], ["C", 0.3333, 0.0, 0.3598], ["C", 0.1667, 0.1667, 0.3598], ["C", 0.3333, 0.5, 0.3598], ["C", 0.5, 0.8333, 0.3598], ["C", 0.5, 0.3333, 0.3598], ["C", 0.6667, 0.6667, 0.3598], ["C", 0.8333, 0.0, 0.3598], ["C", 0.6667, 0.1667, 0.3598], ["C", 0.8333, 0.5, 0.3598], ["C", 0.0, 0.8333, 0.3598], ["C", 0.0, 0.3333, 0.3598], ["H", 0.1667, 0.6667, 0.3368], ["H", 0.3333, 0.0, 0.3368], ["H", 0.1667, 0.1667, 0.3368], ["H", 0.3333, 0.5, 0.3368], ["H", 0.5, 0.8333, 0.3368], ["H", 0.5, 0.3333, 0.3368], ["H", 0.6667, 0.6667, 0.3368], ["H", 0.8333, 0.0, 0.3368], ["H", 0.6667, 0.1667, 0.3368], ["H", 0.8333, 0.5, 0.3368], ["H", 0.0, 0.8333, 0.3368], ["H", 0.0, 0.3333, 0.3368], ["Si", 0.9974, 0.5048, 0.0036], ["Si", 0.1673, 0.8361, 0.002], ["Si", 0.0003, 0.0039, 0.0023], ["Si", 0.1634, 0.3411, 0.0001], ["Si", 0.3278, 0.669, 0.0001], ["Si", 0.3338, 0.1639, 0.997], ["Si", 0.4923, 0.4977, 0.9991], ["Si", 0.6672, 0.8342, 0.9973], ["Si", 0.5064, 0.0061, 0.9986], ["Si", 0.6675, 0.3339, 0.9993], ["Si", 0.8418, 0.6777, 0.9986], ["Si", 0.8331, 0.1714, 0.0008], ["C", 0.1664, 0.6707, 0.0155], ["C", 0.3375, 0.003, 0.0127], ["C", 0.1705, 0.1741, 0.0118], ["C", 0.3311, 0.5039, 0.0138], ["C", 0.4999, 0.835, 0.0113], ["C", 0.4983, 0.3325, 0.0116], ["C", 0.6663, 0.6665, 0.011], ["C", 0.8313, 0.002, 0.013], ["C", 0.6673, 0.1696, 0.0145], ["C", 0.8297, 0.5047, 0.013], ["C", 0.0019, 0.8382, 0.0155], ["C", 0.9981, 0.3355, 0.0149], ["Si", 0.1672, 0.6677, 0.0553], ["Si", 0.3348, 0.0012, 0.0539], ["Si", 0.1684, 0.1686, 0.0537], ["Si", 0.3329, 0.5007, 0.0543], ["Si", 0.5001, 0.8338, 0.0534], ["Si", 0.4994, 0.3327, 0.0534], ["Si", 0.6667, 0.6667, 0.0532], ["Si", 0.8322, 0.9998, 0.0541], ["Si", 0.6665, 0.167, 0.0545], ["Si", 0.832, 0.501, 0.0542], ["Si", 0.9999, 0.8335, 0.0551], ["Si", 0.9997, 0.3332, 0.055], ["C", 0.1667, 0.5, 0.0677], ["C", 0.3333, 0.8333, 0.0677], ["C", 0.1667, 1.0, 0.0677], ["C", 0.3333, 0.3333, 0.0677], ["C", 0.5, 0.6667, 0.0677], ["C", 0.5, 0.1667, 0.0677], ["C", 0.6667, 0.5, 0.0677], ["C", 0.8333, 0.8333, 0.0677], ["C", 0.6667, 1.0, 0.0677], ["C", 0.8333, 0.3333, 0.0677], ["C", 0.0, 0.6667, 0.0677], ["C", 0.0, 0.1667, 0.0677], ["Si", 0.1667, 0.5, 0.1085], ["Si", 0.3333, 0.8333, 0.1085], ["Si", 0.1667, 1.0, 0.1085], ["Si", 0.3333, 0.3333, 0.1085], ["Si", 0.5, 0.6667, 0.1085], ["Si", 0.5, 0.1667, 0.1085], ["Si", 0.6667, 0.5, 0.1085], ["Si", 0.8333, 0.8333, 0.1085], ["Si", 0.6667, 1.0, 0.1085], ["Si", 0.8333, 0.3333, 0.1085], ["Si", 0.0, 0.6667, 0.1085], ["Si", 0.0, 0.1667, 0.1085], ["C", 0.1667, 0.6667, 0.1221], ["C", 0.3333, 0.0, 0.1221], ["C", 0.1667, 0.1667, 0.1221], ["C", 0.3333, 0.5, 0.1221], ["C", 0.5, 0.8333, 0.1221], ["C", 0.5, 0.3333, 0.1221], ["C", 0.6667, 0.6667, 0.1221], ["C", 0.8333, 0.0, 0.1221], ["C", 0.6667, 0.1667, 0.1221], ["C", 0.8333, 0.5, 0.1221], ["C", 0.0, 0.8333, 0.1221], ["C", 0.0, 0.3333, 0.1221], ["Si", 0.1667, 0.6667, 0.1627], ["Si", 0.3333, 0.0, 0.1627], ["Si", 0.1667, 0.1667, 0.1627], ["Si", 0.3333, 0.5, 0.1627], ["Si", 0.5, 0.8333, 0.1627], ["Si", 0.5, 0.3333, 0.1627], ["Si", 0.6667, 0.6667, 0.1627], ["Si", 0.8333, 0.0, 0.1627], ["Si", 0.6667, 0.1667, 0.1627], ["Si", 0.8333, 0.5, 0.1627], ["Si", 0.0, 0.8333, 0.1627], ["Si", 0.0, 0.3333, 0.1627], ["C", 1.0, 0.5, 0.1762], ["C", 0.1667, 0.8333, 0.1762], ["C", 0.0, 0.0, 0.1762], ["C", 0.1667, 0.3333, 0.1762], ["C", 0.3333, 0.6667, 0.1762], ["C", 0.3333, 0.1667, 0.1762], ["C", 0.5, 0.5, 0.1762], ["C", 0.6667, 0.8333, 0.1762], ["C", 0.5, 1.0, 0.1762], ["C", 0.6667, 0.3333, 0.1762], ["C", 0.8333, 0.6667, 0.1762], ["C", 0.8333, 0.1667, 0.1762], ["Si", 1.0, 0.5, 0.217], ["Si", 0.1667, 0.8333, 0.217], ["Si", 0.0, 0.0, 0.217], ["Si", 0.1667, 0.3333, 0.217], ["Si", 0.3333, 0.6667, 0.217], ["Si", 0.3333, 0.1667, 0.217], ["Si", 0.5, 0.5, 0.217], ["Si", 0.6667, 0.8333, 0.217], ["Si", 0.5, 1.0, 0.217], ["Si", 0.6667, 0.3333, 0.217], ["Si", 0.8333, 0.6667, 0.217], ["Si", 0.8333, 0.1667, 0.217], ["C", 0.1667, 0.6667, 0.2306], ["C", 0.3333, 0.0, 0.2306], ["C", 0.1667, 0.1667, 0.2306], ["C", 0.3333, 0.5, 0.2306], ["C", 0.5, 0.8333, 0.2306], ["C", 0.5, 0.3333, 0.2306], ["C", 0.6667, 0.6667, 0.2306], ["C", 0.8333, 0.0, 0.2306], ["C", 0.6667, 0.1667, 0.2306], ["C", 0.8333, 0.5, 0.2306], ["C", 0.0, 0.8333, 0.2306], ["C", 0.0, 0.3333, 0.2306], ["H", 0.1667, 0.6667, 0.2536], ["H", 0.3333, 0.0, 0.2536], ["H", 0.1667, 0.1667, 0.2536], ["H", 0.3333, 0.5, 0.2536], ["H", 0.5, 0.8333, 0.2536], ["H", 0.5, 0.3333, 0.2536], ["H", 0.6667, 0.6667, 0.2536], ["H", 0.8333, 0.0, 0.2536], ["H", 0.6667, 0.1667, 0.2536], ["H", 0.8333, 0.5, 0.2536], ["H", 0.0, 0.8333, 0.2536], ["H", 0.0, 0.3333, 0.2536], ["O", 0.5411, 0.4778, 0.7665], ["O", 0.8849, 0.7179, 0.9638], ["O", 0.7968, 0.7918, 0.7314], ["O", 0.4089, 0.8787, 0.6741], ["Si", 0.5189, 0.5142, 0.856], ["O", 0.6109, 0.2629, 0.8717], ["Si", 0.4032, 0.5991, 0.705], ["Si", 0.939, 0.844, 0.7518], ["O", 0.9887, 0.3487, 0.8217], ["O", 0.7478, 0.7248, 0.9184], ["O", 0.8879, 0.397, 0.8808], ["O", 0.7039, 0.3607, 0.6256], ["O", 0.0621, 0.2556, 0.8703], ["O", 0.4168, 0.343, 0.8635], ["Si", 0.741, 0.24, 0.8814], ["O", 0.839, 0.0026, 0.9199], ["Si", 0.137, 0.9819, 0.6384], ["Si", 0.1517, 0.9554, 0.7027], ["O", 0.6955, 0.0497, 0.6676], ["O", 0.0631, 0.9579, 0.7298], ["O", 0.3428, 0.5404, 0.9193], ["O", 0.269, 0.88, 0.8016], ["O", 0.1515, 0.0382, 0.8157], ["Si", 0.4405, 0.2066, 0.8694], ["Si", 0.711, 0.8509, 0.9278], ["O", 0.5211, 0.5321, 0.8218], ["O", 0.7087, 0.1869, 0.9158], ["Si", 0.9484, 0.2091, 0.8453], ["Ca", 0.8551, 0.4921, 0.7182], ["O", 0.1432, 0.5886, 0.8529], ["O", 0.2213, 0.602, 0.7998], ["O", 0.9558, 0.7008, 0.7567], ["O", 0.8519, 0.1395, 0.624], ["Si", 0.032, 0.068, 0.7991], ["O", 0.1991, 0.365, 0.6256], ["O", 0.671, 0.3128, 0.9641], ["Si", 0.7367, 0.8558, 0.7075], ["O", 0.3703, 0.1265, 0.9005], ["O", 0.3343, 0.6516, 0.6247], ["Si", 0.8359, 0.1475, 0.6945], ["Si", 0.4203, 0.6811, 0.8966], ["O", 0.8253, 0.1821, 0.9653], ["O", 0.8097, 0.5169, 0.918], ["O", 0.6303, 0.7467, 0.7835], ["O", 0.2911, 0.6512, 0.965], ["O", 0.4395, 0.9909, 0.724], ["O", 0.865, 0.2902, 0.7091], ["Si", 0.339, 0.8376, 0.7067], ["O", 0.6552, 0.5225, 0.7105], ["O", 0.7656, 0.6041, 0.7979], ["O", 0.6695, 0.83, 0.9627], ["O", 0.0851, 0.9443, 0.6708], ["Si", 0.2739, 0.1194, 0.928], ["O", 0.5684, 0.7324, 0.702], ["Ca", 0.8905, 0.2359, 0.7709], ["O", 0.5453, 0.1662, 0.6799], ["Si", 0.2452, 0.9701, 0.8274], ["Si", 0.1814, 0.7291, 0.872], ["O", 0.4549, 0.612, 0.869], ["O", 0.077, 0.1965, 0.7773], ["O", 0.4859, 0.5149, 0.6264], ["Si", 0.1413, 0.512, 0.953], ["O", 0.9849, 0.5938, 0.8106], ["O", 0.1528, 0.849, 0.6246], ["O", 0.1475, 0.3672, 0.9646], ["Si", 0.5348, 0.0315, 0.6614], ["O", 0.1198, 0.9657, 0.9243], ["O", 0.7036, 0.0299, 0.7799], ["O", 0.99, 0.5085, 0.6243], ["O", 0.6792, 0.5697, 0.8707], ["O", 0.5383, 0.4476, 0.9164], ["O", 0.4533, 0.4756, 0.9648], ["O", 0.1576, 0.8416, 0.9669], ["O", 0.8464, 0.4306, 0.7657], ["O", 0.1775, 0.8172, 0.7058], ["O", 0.335, 0.1435, 0.9615], ["O", 0.3893, 0.1025, 0.8417], ["Si", 0.8849, 0.5746, 0.783], ["O", 0.4843, 0.8331, 0.817], ["Si", 0.5264, 0.4385, 0.733], ["O", 0.0522, 0.6851, 0.8953], ["O", 0.7818, 0.1507, 0.8592], ["Si", 0.6122, 0.5935, 0.7925], ["Si", 0.6821, 0.1762, 0.95], ["O", 0.1825, 0.8578, 0.8544], ["Si", 0.8194, 0.0061, 0.6488], ["O", 0.3553, 0.5303, 0.6725], ["Ca", 0.6783, 0.6159, 0.6666], ["Si", 0.3979, 0.4337, 0.9319], ["Si", 0.0814, 0.525, 0.8214], ["Si", 0.8495, 0.5074, 0.6383], ["O", 0.509, 0.0263, 0.6269], ["O", 0.9313, 0.0789, 0.8247], ["O", 0.7006, 0.8658, 0.6262], ["Si", 0.3361, 0.5123, 0.6387], ["O", 0.0657, 0.4775, 0.9214], ["O", 0.7707, 0.0143, 0.7177], ["O", 0.3129, 0.6775, 0.7142], ["O", 0.5108, 0.2751, 0.7321], ["O", 0.0075, 0.9962, 0.9674], ["O", 0.392, 0.4655, 0.723], ["O", 0.9357, 0.9133, 0.7816], ["Ca", 0.0172, 0.214, 0.9152], ["Si", 0.0323, 0.8699, 0.953], ["O", 0.2621, 0.2684, 0.9254], ["O", 0.9444, 0.133, 0.6718], ["Si", 0.5848, 0.8718, 0.7868], ["O", 0.8298, 0.6426, 0.6238], ["O", 0.9982, 0.9908, 0.6239], ["Si", 0.6996, 0.568, 0.9056], ["O", 0.8456, 0.5354, 0.671], ["O", 0.5601, 0.8094, 0.9117], ["O", 0.0065, 0.5141, 0.969], ["O", 0.4296, 0.8083, 0.767], ["O", 0.5386, 0.031, 0.9632], ["Si", 0.952, 0.5201, 0.905], ["O", 0.795, 0.8671, 0.6739], ["Si", 0.3379, 0.775, 0.797], ["O", 0.2848, 0.1284, 0.627], ["O", 0.323, 0.7544, 0.8897], ["O", 0.2984, 0.1081, 0.7003], ["Si", 0.4564, 0.1413, 0.7106]]}, "structure_after_r2scan": {"lattice_angstrom": [[9.228, 5.328, 0.0], [-9.228, 5.328, 0.0], [0.0, 0.0, 46.417]], "sites_fractional": [["Si", 0.999, 0.4991, 0.5895], ["Si", 0.1637, 0.8324, 0.5898], ["Si", 0.9946, 0.9972, 0.588], ["Si", 0.1685, 0.3355, 0.5904], ["Si", 0.3337, 0.6658, 0.5899], ["Si", 0.3235, 0.1587, 0.5923], ["Si", 0.4986, 0.5006, 0.5904], ["Si", 0.6712, 0.8376, 0.591], ["Si", 0.5011, 0.0029, 0.5919], ["Si", 0.6708, 0.334, 0.5907], ["Si", 0.832, 0.663, 0.5889], ["Si", 0.8356, 0.1607, 0.5907], ["C", 0.167, 0.667, 0.5774], ["C", 0.3334, 0.9993, 0.5775], ["C", 0.1642, 0.1664, 0.5771], ["C", 0.3341, 0.5001, 0.5757], ["C", 0.501, 0.8352, 0.5784], ["C", 0.4969, 0.3294, 0.5798], ["C", 0.6657, 0.6667, 0.5776], ["C", 0.8323, 0.9976, 0.5749], ["C", 0.6685, 0.1662, 0.5779], ["C", 0.8332, 0.4986, 0.5751], ["C", 0.9977, 0.8313, 0.5758], ["C", 0.0004, 0.3325, 0.5776], ["Si", 0.1668, 0.6669, 0.5363], ["Si", 0.3337, 0.0002, 0.5366], ["Si", 0.1665, 0.167, 0.5362], ["Si", 0.3335, 0.5, 0.5358], ["Si", 0.5004, 0.834, 0.5368], ["Si", 0.4989, 0.3319, 0.5371], ["Si", 0.6663, 0.6669, 0.5364], ["Si", 0.833, 0.9993, 0.5354], ["Si", 0.6671, 0.1666, 0.5367], ["Si", 0.8333, 0.4995, 0.5355], ["Si", 0.9992, 0.8326, 0.5356], ["Si", 0.9999, 0.3329, 0.5365], ["C", 0.1667, 0.5, 0.5227], ["C", 0.3333, 0.8333, 0.5227], ["C", 0.1667, 1.0, 0.5227], ["C", 0.3333, 0.3333, 0.5227], ["C", 0.5, 0.6667, 0.5227], ["C", 0.5, 0.1667, 0.5227], ["C", 0.6667, 0.5, 0.5227], ["C", 0.8333, 0.8333, 0.5227], ["C", 0.6667, 1.0, 0.5227], ["C", 0.8333, 0.3333, 0.5227], ["C", 0.0, 0.6667, 0.5227], ["C", 0.0, 0.1667, 0.5227], ["Si", 0.1667, 0.5, 0.4819], ["Si", 0.3333, 0.8333, 0.4819], ["Si", 0.1667, 1.0, 0.4819], ["Si", 0.3333, 0.3333, 0.4819], ["Si", 0.5, 0.6667, 0.4819], ["Si", 0.5, 0.1667, 0.4819], ["Si", 0.6667, 0.5, 0.4819], ["Si", 0.8333, 0.8333, 0.4819], ["Si", 0.6667, 1.0, 0.4819], ["Si", 0.8333, 0.3333, 0.4819], ["Si", 0.0, 0.6667, 0.4819], ["Si", 0.0, 0.1667, 0.4819], ["C", 0.1667, 0.6667, 0.4683], ["C", 0.3333, 0.0, 0.4683], ["C", 0.1667, 0.1667, 0.4683], ["C", 0.3333, 0.5, 0.4683], ["C", 0.5, 0.8333, 0.4683], ["C", 0.5, 0.3333, 0.4683], ["C", 0.6667, 0.6667, 0.4683], ["C", 0.8333, 0.0, 0.4683], ["C", 0.6667, 0.1667, 0.4683], ["C", 0.8333, 0.5, 0.4683], ["C", 0.0, 0.8333, 0.4683], ["C", 0.0, 0.3333, 0.4683], ["Si", 0.1667, 0.6667, 0.4276], ["Si", 0.3333, 0.0, 0.4276], ["Si", 0.1667, 0.1667, 0.4276], ["Si", 0.3333, 0.5, 0.4276], ["Si", 0.5, 0.8333, 0.4276], ["Si", 0.5, 0.3333, 0.4276], ["Si", 0.6667, 0.6667, 0.4276], ["Si", 0.8333, 0.0, 0.4276], ["Si", 0.6667, 0.1667, 0.4276], ["Si", 0.8333, 0.5, 0.4276], ["Si", 0.0, 0.8333, 0.4276], ["Si", 0.0, 0.3333, 0.4276], ["C", 1.0, 0.5, 0.4142], ["C", 0.1667, 0.8333, 0.4142], ["C", 0.0, 0.0, 0.4142], ["C", 0.1667, 0.3333, 0.4142], ["C", 0.3333, 0.6667, 0.4142], ["C", 0.3333, 0.1667, 0.4142], ["C", 0.5, 0.5, 0.4142], ["C", 0.6667, 0.8333, 0.4142], ["C", 0.5, 1.0, 0.4142], ["C", 0.6667, 0.3333, 0.4142], ["C", 0.8333, 0.6667, 0.4142], ["C", 0.8333, 0.1667, 0.4142], ["Si", 1.0, 0.5, 0.3734], ["Si", 0.1667, 0.8333, 0.3734], ["Si", 0.0, 0.0, 0.3734], ["Si", 0.1667, 0.3333, 0.3734], ["Si", 0.3333, 0.6667, 0.3734], ["Si", 0.3333, 0.1667, 0.3734], ["Si", 0.5, 0.5, 0.3734], ["Si", 0.6667, 0.8333, 0.3734], ["Si", 0.5, 1.0, 0.3734], ["Si", 0.6667, 0.3333, 0.3734], ["Si", 0.8333, 0.6667, 0.3734], ["Si", 0.8333, 0.1667, 0.3734], ["C", 0.1667, 0.6667, 0.3598], ["C", 0.3333, 0.0, 0.3598], ["C", 0.1667, 0.1667, 0.3598], ["C", 0.3333, 0.5, 0.3598], ["C", 0.5, 0.8333, 0.3598], ["C", 0.5, 0.3333, 0.3598], ["C", 0.6667, 0.6667, 0.3598], ["C", 0.8333, 0.0, 0.3598], ["C", 0.6667, 0.1667, 0.3598], ["C", 0.8333, 0.5, 0.3598], ["C", 0.0, 0.8333, 0.3598], ["C", 0.0, 0.3333, 0.3598], ["H", 0.1667, 0.6667, 0.3368], ["H", 0.3333, 0.0, 0.3368], ["H", 0.1667, 0.1667, 0.3368], ["H", 0.3333, 0.5, 0.3368], ["H", 0.5, 0.8333, 0.3368], ["H", 0.5, 0.3333, 0.3368], ["H", 0.6667, 0.6667, 0.3368], ["H", 0.8333, 0.0, 0.3368], ["H", 0.6667, 0.1667, 0.3368], ["H", 0.8333, 0.5, 0.3368], ["H", 0.0, 0.8333, 0.3368], ["H", 0.0, 0.3333, 0.3368], ["Si", 0.9977, 0.5026, 0.0033], ["Si", 0.1671, 0.8337, 0.0023], ["Si", 0.0004, 0.0021, 0.0024], ["Si", 0.1637, 0.338, 0.0004], ["Si", 0.3274, 0.6658, 1.0], ["Si", 0.3337, 0.1617, 0.9976], ["Si", 0.4924, 0.4954, 0.9993], ["Si", 0.6667, 0.8315, 0.9973], ["Si", 0.5056, 0.0034, 0.9989], ["Si", 0.6672, 0.3312, 0.9994], ["Si", 0.8414, 0.6756, 0.9988], ["Si", 0.8329, 0.169, 0.0011], ["C", 0.1662, 0.6685, 0.0154], ["C", 0.3369, 0.0005, 0.013], ["C", 0.1701, 0.1717, 0.0122], ["C", 0.3316, 0.5017, 0.0139], ["C", 0.4995, 0.8326, 0.0113], ["C", 0.4987, 0.3309, 0.0118], ["C", 0.6659, 0.6645, 0.0111], ["C", 0.8312, 0.9998, 0.013], ["C", 0.667, 0.1675, 0.0147], ["C", 0.8301, 0.5026, 0.0128], ["C", 0.0016, 0.8364, 0.0157], ["C", 0.9981, 0.3337, 0.0149], ["Si", 0.1671, 0.6673, 0.0551], ["Si", 0.3347, 0.0006, 0.0539], ["Si", 0.1683, 0.1682, 0.0538], ["Si", 0.3329, 0.5004, 0.0542], ["Si", 0.4999, 0.8331, 0.0533], ["Si", 0.4996, 0.3323, 0.0534], ["Si", 0.6666, 0.6661, 0.0531], ["Si", 0.8321, 0.9994, 0.054], ["Si", 0.6664, 0.1666, 0.0545], ["Si", 0.8319, 0.5006, 0.054], ["Si", 0.9998, 0.8333, 0.0551], ["Si", 0.9995, 0.3329, 0.0549], ["C", 0.1667, 0.5, 0.0677], ["C", 0.3333, 0.8333, 0.0677], ["C", 0.1667, 1.0, 0.0677], ["C", 0.3333, 0.3333, 0.0677], ["C", 0.5, 0.6667, 0.0677], ["C", 0.5, 0.1667, 0.0677], ["C", 0.6667, 0.5, 0.0677], ["C", 0.8333, 0.8333, 0.0677], ["C", 0.6667, 1.0, 0.0677], ["C", 0.8333, 0.3333, 0.0677], ["C", 0.0, 0.6667, 0.0677], ["C", 0.0, 0.1667, 0.0677], ["Si", 0.1667, 0.5, 0.1085], ["Si", 0.3333, 0.8333, 0.1085], ["Si", 0.1667, 1.0, 0.1085], ["Si", 0.3333, 0.3333, 0.1085], ["Si", 0.5, 0.6667, 0.1085], ["Si", 0.5, 0.1667, 0.1085], ["Si", 0.6667, 0.5, 0.1085], ["Si", 0.8333, 0.8333, 0.1085], ["Si", 0.6667, 1.0, 0.1085], ["Si", 0.8333, 0.3333, 0.1085], ["Si", 0.0, 0.6667, 0.1085], ["Si", 0.0, 0.1667, 0.1085], ["C", 0.1667, 0.6667, 0.1221], ["C", 0.3333, 0.0, 0.1221], ["C", 0.1667, 0.1667, 0.1221], ["C", 0.3333, 0.5, 0.1221], ["C", 0.5, 0.8333, 0.1221], ["C", 0.5, 0.3333, 0.1221], ["C", 0.6667, 0.6667, 0.1221], ["C", 0.8333, 0.0, 0.1221], ["C", 0.6667, 0.1667, 0.1221], ["C", 0.8333, 0.5, 0.1221], ["C", 0.0, 0.8333, 0.1221], ["C", 0.0, 0.3333, 0.1221], ["Si", 0.1667, 0.6667, 0.1627], ["Si", 0.3333, 0.0, 0.1627], ["Si", 0.1667, 0.1667, 0.1627], ["Si", 0.3333, 0.5, 0.1627], ["Si", 0.5, 0.8333, 0.1627], ["Si", 0.5, 0.3333, 0.1627], ["Si", 0.6667, 0.6667, 0.1627], ["Si", 0.8333, 0.0, 0.1627], ["Si", 0.6667, 0.1667, 0.1627], ["Si", 0.8333, 0.5, 0.1627], ["Si", 0.0, 0.8333, 0.1627], ["Si", 0.0, 0.3333, 0.1627], ["C", 1.0, 0.5, 0.1762], ["C", 0.1667, 0.8333, 0.1762], ["C", 0.0, 0.0, 0.1762], ["C", 0.1667, 0.3333, 0.1762], ["C", 0.3333, 0.6667, 0.1762], ["C", 0.3333, 0.1667, 0.1762], ["C", 0.5, 0.5, 0.1762], ["C", 0.6667, 0.8333, 0.1762], ["C", 0.5, 1.0, 0.1762], ["C", 0.6667, 0.3333, 0.1762], ["C", 0.8333, 0.6667, 0.1762], ["C", 0.8333, 0.1667, 0.1762], ["Si", 1.0, 0.5, 0.217], ["Si", 0.1667, 0.8333, 0.217], ["Si", 0.0, 0.0, 0.217], ["Si", 0.1667, 0.3333, 0.217], ["Si", 0.3333, 0.6667, 0.217], ["Si", 0.3333, 0.1667, 0.217], ["Si", 0.5, 0.5, 0.217], ["Si", 0.6667, 0.8333, 0.217], ["Si", 0.5, 1.0, 0.217], ["Si", 0.6667, 0.3333, 0.217], ["Si", 0.8333, 0.6667, 0.217], ["Si", 0.8333, 0.1667, 0.217], ["C", 0.1667, 0.6667, 0.2306], ["C", 0.3333, 0.0, 0.2306], ["C", 0.1667, 0.1667, 0.2306], ["C", 0.3333, 0.5, 0.2306], ["C", 0.5, 0.8333, 0.2306], ["C", 0.5, 0.3333, 0.2306], ["C", 0.6667, 0.6667, 0.2306], ["C", 0.8333, 0.0, 0.2306], ["C", 0.6667, 0.1667, 0.2306], ["C", 0.8333, 0.5, 0.2306], ["C", 0.0, 0.8333, 0.2306], ["C", 0.0, 0.3333, 0.2306], ["H", 0.1667, 0.6667, 0.2536], ["H", 0.3333, 0.0, 0.2536], ["H", 0.1667, 0.1667, 0.2536], ["H", 0.3333, 0.5, 0.2536], ["H", 0.5, 0.8333, 0.2536], ["H", 0.5, 0.3333, 0.2536], ["H", 0.6667, 0.6667, 0.2536], ["H", 0.8333, 0.0, 0.2536], ["H", 0.6667, 0.1667, 0.2536], ["H", 0.8333, 0.5, 0.2536], ["H", 0.0, 0.8333, 0.2536], ["H", 0.0, 0.3333, 0.2536], ["O", 0.5287, 0.4565, 0.7669], ["O", 0.8846, 0.716, 0.9641], ["O", 0.7909, 0.7772, 0.731], ["O", 0.4079, 0.8622, 0.6739], ["Si", 0.5196, 0.4968, 0.8568], ["O", 0.6104, 0.2426, 0.8708], ["Si", 0.3955, 0.5826, 0.7056], ["Si", 0.9304, 0.8212, 0.7518], ["O", 0.9909, 0.33, 0.8221], ["O", 0.7479, 0.7172, 0.9182], ["O", 0.8853, 0.3852, 0.881], ["O", 0.6998, 0.3572, 0.6257], ["O", 0.0674, 0.2414, 0.8708], ["O", 0.4177, 0.3272, 0.8655], ["Si", 0.7423, 0.2254, 0.8816], ["O", 0.8395, 0.9953, 0.9204], ["Si", 0.1303, 0.9763, 0.6387], ["Si", 0.1416, 0.9359, 0.7019], ["O", 0.6917, 0.0388, 0.6674], ["O", 0.0586, 0.9333, 0.7304], ["O", 0.3459, 0.5338, 0.9193], ["O", 0.2773, 0.8632, 0.8028], ["O", 0.1542, 0.02, 0.8138], ["Si", 0.441, 0.1902, 0.8703], ["Si", 0.7107, 0.8432, 0.9277], ["O", 0.5164, 0.5056, 0.8226], ["O", 0.7073, 0.1777, 0.9161], ["Si", 0.9528, 0.192, 0.8459], ["Ca", 0.8405, 0.4697, 0.7179], ["O", 0.1345, 0.5701, 0.8532], ["O", 0.229, 0.5847, 0.8014], ["O", 0.9401, 0.6734, 0.7559], ["O", 0.8467, 0.1328, 0.6243], ["Si", 0.0292, 0.0464, 0.7989], ["O", 0.1954, 0.3597, 0.6256], ["O", 0.67, 0.3078, 0.9642], ["Si", 0.7293, 0.8418, 0.7075], ["O", 0.3762, 0.1162, 0.9022], ["O", 0.3317, 0.6458, 0.625], ["Si", 0.831, 0.1331, 0.694], ["Si", 0.4232, 0.6717, 0.896], ["O", 0.824, 0.1779, 0.9657], ["O", 0.8132, 0.5099, 0.9186], ["O", 0.6357, 0.7242, 0.7855], ["O", 0.2899, 0.6442, 0.965], ["O", 0.4232, 0.9681, 0.7243], ["O", 0.8621, 0.277, 0.7082], ["Si", 0.3288, 0.8182, 0.7056], ["O", 0.6399, 0.4988, 0.7108], ["O", 0.756, 0.5665, 0.7983], ["O", 0.6688, 0.824, 0.9627], ["O", 0.0733, 0.9329, 0.6707], ["Si", 0.2774, 0.1134, 0.9287], ["O", 0.5607, 0.716, 0.7033], ["Ca", 0.8888, 0.2147, 0.7702], ["O", 0.5369, 0.1484, 0.6809], ["Si", 0.2439, 0.9521, 0.8273], ["Si", 0.179, 0.7138, 0.8717], ["O", 0.4591, 0.5985, 0.8694], ["O", 0.0708, 0.1729, 0.7768], ["O", 0.4826, 0.5091, 0.6263], ["Si", 0.1414, 0.5041, 0.9529], ["O", 0.9882, 0.5727, 0.8082], ["O", 0.1479, 0.845, 0.6247], ["O", 0.148, 0.3606, 0.9649], ["Si", 0.5299, 0.0179, 0.6615], ["O", 0.1215, 0.9621, 0.9246], ["O", 0.7123, 0.0061, 0.7811], ["O", 0.9864, 0.5043, 0.6247], ["O", 0.6811, 0.5542, 0.8711], ["O", 0.5429, 0.4407, 0.9175], ["O", 0.4529, 0.4709, 0.9652], ["O", 0.1565, 0.8373, 0.9672], ["O", 0.8384, 0.4036, 0.7647], ["O", 0.1677, 0.7973, 0.7028], ["O", 0.3358, 0.1386, 0.9623], ["O", 0.3825, 0.0829, 0.8432], ["Si", 0.8782, 0.5468, 0.7823], ["O", 0.4911, 0.8148, 0.8183], ["Si", 0.5117, 0.4161, 0.7335], ["O", 0.0561, 0.6734, 0.8962], ["O", 0.7878, 0.1363, 0.8602], ["Si", 0.6072, 0.5663, 0.7934], ["Si", 0.6809, 0.1708, 0.9503], ["O", 0.1721, 0.8378, 0.8538], ["Si", 0.8155, 0.9951, 0.6483], ["O", 0.3533, 0.5182, 0.6726], ["Ca", 0.667, 0.5998, 0.6672], ["Si", 0.4014, 0.4282, 0.9321], ["Si", 0.0831, 0.5064, 0.8213], ["Si", 0.8457, 0.503, 0.6385], ["O", 0.5046, 0.0183, 0.6272], ["O", 0.9365, 0.0599, 0.8258], ["O", 0.6963, 0.8585, 0.6258], ["Si", 0.3331, 0.5057, 0.6387], ["O", 0.0647, 0.4634, 0.9214], ["O", 0.7646, 0.0012, 0.7176], ["O", 0.3027, 0.6595, 0.7143], ["O", 0.4936, 0.2517, 0.733], ["O", 0.0105, 0.9943, 0.9676], ["O", 0.379, 0.4467, 0.7235], ["O", 0.9321, 0.8889, 0.7821], ["Ca", 0.0219, 0.2038, 0.9157], ["Si", 0.0325, 0.8664, 0.9531], ["O", 0.2667, 0.2625, 0.9257], ["O", 0.9401, 0.118, 0.6717], ["Si", 0.5908, 0.8493, 0.7882], ["O", 0.8269, 0.6386, 0.6241], ["O", 0.9912, 0.9856, 0.6242], ["Si", 0.7028, 0.5601, 0.906], ["O", 0.8389, 0.5268, 0.6714], ["O", 0.5603, 0.8016, 0.9114], ["O", 0.0077, 0.5092, 0.9686], ["O", 0.4368, 0.788, 0.7683], ["O", 0.5375, 0.0266, 0.9636], ["Si", 0.952, 0.508, 0.9051], ["O", 0.7839, 0.8523, 0.6737], ["Si", 0.3453, 0.7576, 0.7983], ["O", 0.2781, 0.123, 0.6273], ["O", 0.3256, 0.7434, 0.8879], ["O", 0.2881, 0.089, 0.6996], ["Si", 0.4435, 0.1203, 0.7111]]}, "definitions": "The barrier for holes is the channel's valence edge less the insulator's, and that for electrons is the insulator's conduction edge less the channel's. By our own rule, the glass's valence edge passes over one filled level for every 20 anions, which in oxides usually puts it 0.2 to 0.7 eV under the highest, and with nitrogen can put it further. Its conduction edge passes over up to as many empty levels that are spread over fewer than ten atoms.", "run_times": ["r²SCAN and HSE06 on the channel's crystal (8 atoms): 8 s on 16 vCPUs (Intel Xeon).", "melt, quench and vibrations of the glass with PET-MAD, 6 runs (116 atoms): 1,632 to 4,626 s each on 4 vCPUs (AMD EPYC, Intel Xeon).", "r²SCAN relaxation of the glass in the DFT code, 6 runs (116 atoms): 121 to 606 s each on 16 vCPUs (AMD EPYC, Intel Xeon).", "levels of the glass in the DFT code, once with HSE06 and twice with dielectric-dependent PBE0, 6 runs (116 atoms): 192 to 542 s each on 16 vCPUs (AMD EPYC, Intel Xeon).", "melt and quench of the insulator on the channel with PET-MAD, 10 runs (290 atoms): 1,148 to 2,183 s each on 16 vCPUs (AMD EPYC, Intel Xeon).", "r²SCAN relaxation of the stack in the DFT code, 10 runs (386 atoms): 177 to 336 s each on 16 vCPUs (AMD EPYC, Intel Xeon)."]}